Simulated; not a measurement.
{"formula": "ZnIn2TiO6", "space_group": "R3", "property": "refractive index and optical absorption", "method": {"name": "r²SCAN by independent particles, moved to HSE06's gap, without excitons, local fields, phonons or spin–orbit coupling", "program": "dft", "known_error": "In our tests on 54 crystals with direct gaps over 1.2 eV, it missed the refractive index measured below the gap by 3% on average, while Abbe numbers were about a quarter too high, and absorption near the edge was often only half the measured."}, "notes": ["The onsets share the error of HSE06's gap. In our tests on 25 oxides of early transition metals to which it gave 2 to 4 eV, HSE06 missed the measured gap, mostly an edge of absorption, by 0.4 eV on average, and was usually too wide.", "Coordinates of k are in the reciprocal axes of the conventional cell.", "The remaining notes are on the crystal's structure and ground state.", "The gap in r²SCAN is typically 20 to 30% too narrow, by our tests."], "caution": "The crystal's structure or ground state is in some doubt; see the notes after the results.", "values": {"refractive_index_at_long_wavelengths": 2.1, "electronic_permittivity": 4.42, "refractive_index_at_589_nm": 2.17, "refractive_index_at_589_nm_by_polarisation": {"across c": 2.2, "along c": 2.1}, "birefringence_at_long_wavelengths": 0.092, "birefringence_at_589_nm": 0.104, "abbe_number": 24, "onset_of_direct_absorption_at_1_per_μm_eV": 4.21, "onset_above_band_gap_eV": 0.21, "onset_of_direct_absorption_at_10_per_μm_eV": 4.72, "direct_absorption_at_589_nm_per_μm": 0, "efficiency_of_an_ideal_solar_cell_0.5_μm_thick_by_direct_absorption_percent": 0.0}, "structure": {"cell": {"a": 5.313, "c": 14.198}, "sites": [["Zn", "3a", 0, 0, 0], ["In", "3a", 0, 0, 0.2727], ["In", "3a", 0, 0, 0.7727], ["Ti", "3a", 0, 0, 0.4857], ["O", "9b", 0, 0.3687, 0.2114], ["O", "9b", 0.0511, 0.6822, 0.0506]], "relaxed_in": "r²SCAN", "starting_structure": "a calculated one from the Alexandria database"}, "ground_state": {"method": "r²SCAN", "program": "dft", "energy_above_hull_meV_per_atom": 49, "magnetic_order": "none"}, "notes_on_the_results": {"notes": ["Every transition is moved up by 1.04 eV, which makes the least direct gap 4.20 eV, as in HSE06. The band gap in HSE06 is 4.00 eV, and without phonons nothing is absorbed between the two.", "The transition across r²SCAN's least direct gap, at a point near k = (0, 0, 0.06), is allowed: its Kane energy 2|p|²/m is 3.04 eV, as a mean over polarisations (4.6 across c and 0.00 along c). That is summed over the 2 transitions within about 0.03 eV of the lowest.", "Some polarisation reaches 1 per μm at 4.20 eV, and at 4.62 eV all of them do, a spread of 0.43 eV. By axis, it is first reached at 4.20 eV across c and 4.62 eV along c.", "Up to 11 eV, the mean ε₂, smoothed by 0.1 eV, has peaks of 5.3 at 5.6 eV and 6.1 at 8.1 eV.", "The remaining notes are on the crystal's structure and ground state.", "The crystal's relaxation moved far from the starting structure."]}, "run_times": {"this_property": ["HSE06 single point with band energies (10 atoms, 98 k-points, bands at 5 k-points): 26 s on 16 vCPUs (AMD EPYC).", "r²SCAN single point with independent-particle optics (10 atoms, 162 k-points, 81-point k-mesh for the optics, 76 bands, k·p interpolation between the k-points): 29 s on 4 vCPUs (AMD EPYC).", "r²SCAN single point with independent-particle optics (10 atoms, 162 k-points, 1 k-point for the optics, 21 empty bands): 15 s on 4 vCPUs (AMD EPYC).", "Together these used 9.9 vCPU-minutes."]}}